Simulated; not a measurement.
{"compound": "Ru3(CO)12", "formula": "C12O12Ru3", "g_per_mol": 639.3, "ligands_with_charges_guessed_from_their_bond_lengths": {"CO": "[C-]#[O+], bound by 1 C"}, "crystal": "The start is a measured structure (at 100 K, Farrugia and Senn, 2012, doi:10.1021/jp2100039; COD 1507140). As it's used here, it's in P2_1/c and is made of molecules, with 4 C12O12Ru3 in a primitive cell.", "method": "Plane-wave PAW DFT in VASP 6.6.1, at 520 eV, without spin–orbit coupling. rev-vdW-DF2 relaxed the crystal, with its cell and in its starting symmetry unless a mode at Γ proved clearly unstable, and the free molecule. r²SCAN-D4, r²SCAN+rVV10 and, in all but the dearest crystals, PBE0-D4 are single points on those structures. The compound is taken to stay this crystal and to evaporate whole: melting, other crystal forms, the loss of a ligand and decomposition weren't calculated, so a value doesn't show that it can be sublimed. Each molecule is in a cube that keeps it over 9 Å from its images, with a dipole correction. The crystal's k-mesh is 2×1×1 for its energies, in a primitive cell of 8.0×14.4×14.7 Å, and repeats over at least 10.5 Å for its relaxation. PBE0's exact exchange is cut off at 7 Å in both phases. No other size of molecule was tried in the vapour. Every method shares rev-vdW-DF2's harmonic vibrations. The crystal has no thermal expansion or disorder, which overstates the entropy of sublimation and the pressure. The gas is ideal, with one conformer and any mirror image. Above its melting point the real pressure is the liquid's, which is lower. The vibrations come from finite differences, of 0.015 Å in the gas and 0.015 Å in the crystal, in a cell of 216 atoms at one k-point, with Phonopy and no dipole–dipole correction. Imaginary modes count as real, and none as under 8 cm⁻¹.", "known_errors": ["In a check against measurements, rev-vdW-DF2 met our marks for enthalpies and temperatures, but missed our mark for changes between like compounds. They're mostly halides, carbonyls, cyclopentadienyls and β-diketonates, with no amide or alkoxide. Some vibrations, single points and gases' shapes were redone after its first scores.", "On 69 measured crystals the enthalpy's mean error was 13% in rev-vdW-DF2, 13% in r²SCAN-D4, 19% in r²SCAN+rVV10 and 11% in PBE0-D4, with biases of +8%, +3%, +17% and +3%. Part of that is the measurements', as two of one compound differ by 13% on average, in the 39 that have several. In rev-vdW-DF2 the change between 92 like pairs was off by 14 kJ/mol (81% of its mean size), with the right sign in 40 of the 53 changes of 10 kJ/mol or more.", "On 29, the kelvins at which a measured pressure is reached were off by 8%, 12%, 8% and 12%, in that order of methods, and the pressures by a mean 1.0, 1.6, 1.0 and 1.7 powers of ten. For the 16 metal-organics, hypothetical packings included, log10 of the calculated pressure over the measured one averaged +1.2, +1.9, +0.1 and +2.4, and 9 M(acac)3's entropies of sublimation were 12 to 20% too high, which r²SCAN+rVV10's high enthalpies offset.", "Hypothetical packings were off by 24% in 25 enthalpies and 15% in 6 temperatures, in rev-vdW-DF2. The worst temperature, ZrBr4's, was off by -44%.", "A second DFT program, our DFT code, repeated 44 early crystals' static energies on the same structures. It differed by a mean 1.5% in r²SCAN+rVV10, but was always lower in rev-vdW-DF2: by 4 to 7% for compounds with carbon, and by up to 18% for halides.", "In small crystals, 680 eV (six tested) or finer grids (five) moved the static energies by 0.6% at most. Another 3 Å on the least vacuum and the mesh's least repeat (eleven) moved them by up to 0.3%, or 2% in SbI3. A larger cell for the vibrations moved six crystals' entropies by up to 1.6%, and their lowest optical modes by up to 7%, but in 39 whose first cell had forces of over 0.04 eV/Å it moved the entropy by up to 6%, and in 17 of those a low mode by 10 to 58%. ", "For a random 30 early molecules of over 35 atoms, a longer search of the gas's shapes, from another seed, gained at most 0.6 kJ/mol (0.3% of the static energy). "], "spin": {"net_unpaired_electrons": "0", "about": "No other spin of the crystal's own molecule was calculated. The monomer's spin was chosen separately."}, "sublimation": [{"change": "Ru3(CO)12, crystal → Ru3(CO)12, gas", "static_energy_kJ_per_mol": {"rev-vdW-DF2": 110.0, "r²SCAN-D4": 117.9, "r²SCAN+rVV10": 133.7, "PBE0-D4": 119.1, "range": "23.7 kJ/mol, 20% of their mean size"}, "enthalpy_at_298_K_kJ_per_mol": {"rev-vdW-DF2": 104.0, "r²SCAN-D4": 111.9, "r²SCAN+rVV10": 127.7, "PBE0-D4": 113.1, "range": "23.7 kJ/mol, 21% of their mean size"}, "entropy_at_298_K_and_1_bar_J_per_mol_K": 269, "zero_point_change_kJ_per_mol": -6.6}, {"change": "1/3 Ru3(CO)12, crystal → RuC4O4 (the monomer), gas", "static_energy_kJ_per_mol": {"rev-vdW-DF2": 157.3, "r²SCAN-D4": 167.2, "r²SCAN+rVV10": 177.8, "PBE0-D4": 170.5, "range": "20.5 kJ/mol, 12% of their mean size"}, "enthalpy_at_298_K_kJ_per_mol": {"rev-vdW-DF2": 151.0, "r²SCAN-D4": 160.9, "r²SCAN+rVV10": 171.5, "PBE0-D4": 164.2, "range": "20.5 kJ/mol, 13% of their mean size"}, "entropy_at_298_K_and_1_bar_J_per_mol_K": 218, "zero_point_change_kJ_per_mol": -6.2}], "vapour_pressure_over_the_crystal": {"°C": [0, 25, 50, 100], "log10_Pa": {"r²SCAN-D4": [-2.4, -0.6, 3.3], "r²SCAN+rVV10": [-5.4, -3.3, -1.6, 1.1], "PBE0-D4": [-2.6, 0.7, 3.2]}, "K_at_which_it_is_133_Pa_(1_Torr)": {"rev-vdW-DF2": 321, "r²SCAN-D4": 346, "r²SCAN+rVV10": 395, "PBE0-D4": 350, "range": "74 K, 21% of their mean size"}, "share_of_the_molecules_there": {"Ru3(CO)12": {"rev-vdW-DF2": 1.0, "r²SCAN-D4": 1.0, "r²SCAN+rVV10": 1.0, "PBE0-D4": 1.0}, "RuC4O4 (the monomer)": {"rev-vdW-DF2": 4.9e-11, "r²SCAN-D4": 8.8e-11, "r²SCAN+rVV10": 3.5e-09, "PBE0-D4": 5.1e-11}}}, "parts_of_the_first_static_energy_kJ_per_mol": {"parting_the_rigid_molecules_in_rev-vdW-DF2": 121.0, "their_relaxing_in_the_gas_in_rev-vdW-DF2": -11.0, "the_D4_term_of_r²SCAN-D4": 80.3, "the_D4_term_of_PBE0-D4": 139.3}, "in_rev-vdW-DF2": {"mean_bonds_Å": {"measured": {"Ru–C": 1.935, "Ru–Ru": 2.851}, "relaxed_crystal": {"Ru–C": 1.926, "Ru–Ru": 2.885}, "gas": {"Ru–C": 1.929, "Ru–Ru": 2.864}}, "crystal": {"density_g_per_cm3": 2.545, "short_contacts_between_molecules_Å": {"O···C": 3.16, "O···O": 2.94, "C···C": 3.59, "Ru···O": 4.06}, "lowest_optical_modes_at_Γ_cm-1": "22 24 28 30 32 33 34 36 38 39 42 43", "space_group": "P2_1/c", "hall_symbol": "-P 2ybc", "cell_Å_and_degrees": [8.007, 14.691, 15.167, 90.0, 110.726, 90.0], "fractional_sites": "Ru 0.8585 0.9203 0.1604; Ru 0.7193 0.0260 0.2788; Ru 0.7354 0.8298 0.2947; O 0.4856 0.8942 0.0069; O 0.9711 0.7518 0.0764; O 0.2450 0.9319 0.3044; O 0.9358 0.0831 0.0536; O 0.3397 0.0199 0.1280; O 0.5473 0.0679 0.4262; O 0.7746 0.2123 0.2027; O 0.0946 0.0421 0.4336; O 0.3512 0.8139 0.1500; O 0.5837 0.8002 0.4524; O 0.8087 0.6383 0.2375; O 0.1180 0.8343 0.4443; C 0.6193 0.9055 0.0688; C 0.9306 0.8161 0.1083; C 0.0964 0.9289 0.2558; C 0.9061 0.0216 0.0935; C 0.4841 0.0161 0.1825; C 0.6140 0.0512 0.3719; C 0.7535 0.1417 0.2318; C 0.9578 0.0305 0.3742; C 0.4960 0.8257 0.2015; C 0.6412 0.8132 0.3935; C 0.7818 0.7107 0.2603; C 0.9777 0.8381 0.3866"}, "gas": {"Ru3(CO)12": {"search": "The learned potential OrbMol-v2 relaxed 40 shaken starts, with any groups turned, and no other isomer tried. DFT relaxed the shape that it has in the crystal's start.", "ligand_atoms_at_bonding_distance": "Ru has 4 C (×3)", "dipole_D": 0.01, "symmetry_within_0.3_Å": {"symmetry_number": 6, "is_chiral": true}, "lowest_modes_cm-1": "26 26 27 43 43 43 63 63 67 67 67 76", "structure_Å": "Ru 1.033 0.299 1.257; Ru -1.255 1.033 -0.302; Ru 0.222 -1.332 -0.954; O 3.248 0.966 -0.807; O 2.938 -1.603 2.728; O -1.264 -0.392 3.222; O 1.580 2.910 2.771; O 0.802 3.153 -1.245; O -2.908 1.422 -2.858; O -2.584 3.100 1.535; O -3.214 -1.167 0.664; O 1.074 0.548 -3.268; O -1.751 -2.769 -2.812; O 2.725 -3.059 -1.364; O -0.647 -3.108 1.434; C 2.366 0.704 -0.103; C 2.236 -0.887 2.148; C -0.460 -0.153 2.423; C 1.346 1.924 2.212; C 0.100 2.307 -0.880; C -2.297 1.248 -1.890; C -2.058 2.337 0.841; C -2.417 -0.399 0.322; C 0.748 -0.084 -2.354; C -1.006 -2.203 -2.130; C 1.778 -2.418 -1.181; C -0.337 -2.375 0.592"}, "RuC4O4 (the monomer)": {"search": "The learned potential OrbMol-v2 relaxed 64 shaken starts, with its groups turned and its ligands swung about the metal. DFT relaxed the shape that it has in the crystal's start, and the potential's lowest. They ended within 0.3 kJ/mol.", "net_unpaired_electrons": 0, "ligand_atoms_at_bonding_distance": "Ru has 4 C", "dipole_D": 0.0, "symmetry_within_0.3_Å": {"symmetry_number": 4}, "lowest_modes_cm-1": "24 56 72 72 79 329 330 330 401 401 418 446", "structure_Å": "Ru 0.000 0.000 0.000; O -1.684 -1.226 -2.257; O -2.231 0.020 2.112; O 1.298 2.649 0.857; O 2.617 -1.442 -0.711; C -1.052 -0.880 -1.351; C -1.453 0.108 1.257; C 0.856 1.600 0.642; C 1.649 -0.828 -0.549"}}}, "run_times": ["r²SCAN single point on a molecule, to choose its spin, in VASP, 3 runs (9 to 27 atoms): 52 to 84 s each on 16 vCPUs (AMD EPYC, Intel Xeon).", "rev-vdW-DF2 relaxation of a crystal and its cell in VASP (108 atoms): 3,700 s on 16 vCPUs (AMD EPYC).", "rev-vdW-DF2 force constants of a crystal by finite differences in VASP, 14 runs (216 atoms): 2,714 to 3,886 s each on 32 vCPUs (AMD EPYC, Intel Xeon).", "phonons and free energies from the force constants, in Phonopy (108 atoms): 5 s on 4 vCPUs (Intel Xeon).", "single points on a crystal, up to r²SCAN+rVV10, in VASP (108 atoms): 618 s on 16 vCPUs (AMD EPYC).", "single points on a crystal, up to PBE0, in VASP (108 atoms): 3,014 s on 16 vCPUs (AMD EPYC).", "rev-vdW-DF2 single point on a molecule in its crystal's shape, in VASP (27 atoms): 239 s on 16 vCPUs (AMD EPYC).", "a search of a molecule's shapes, with the learned potential OrbMol-v2, 5 runs (9 to 27 atoms): 26 to 294 s each on 8 vCPUs (AMD EPYC).", "rev-vdW-DF2 relaxation of a molecule in VASP, 5 runs (9 to 27 atoms): 295 to 2,149 s each on 16 vCPUs (AMD EPYC).", "rev-vdW-DF2 force constants of a molecule by finite differences in VASP, 2 runs (9 to 27 atoms): 497 to 1,284 s each on 16 vCPUs (AMD EPYC).", "single points on a molecule, up to r²SCAN+rVV10, in VASP, 3 runs (9 to 27 atoms): 199 to 358 s each on 16 vCPUs (AMD EPYC, Intel Xeon).", "single points on a molecule, up to PBE0, in VASP, 2 runs (9 to 27 atoms): 96 to 408 s each on 16 vCPUs (AMD EPYC)."]}